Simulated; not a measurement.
{"material": "amorphous SiO₂/largely crystalline HfO₂ with an oxide layer of La", "family": "dipole layers between amorphous silica and largely crystalline hafnia", "design": {"dopant": "La", "codopant": null, "share": 50}, "added_cations_1e14_per_cm2": {"La": 7.26}, "method": "Learned potentials made this structure. NEP89 quenched the two films, and PET-MAD relaxed them, and then, with every mass set to 25 u, melted the middle of the stack at 5000 K, held it at 3200 K for 4.5 ps, cooled it to 1400 K in 9 ps and then to 100 K, and relaxed it. r²SCAN at 500 eV (PAW, Γ point, dipole correction) then relaxed it for up to 12 steps, towards 0.12 eV/Å. Atoms tagged 0 stayed where the potentials put them, and those tagged 2 moved as one body. The undoped stacks' and crystalline oxides' values were calculated beforehand in the DFT code, with the same PAW files. A threshold shift is the vacuum step of a blank, which is the same stack with a layer of HfO₂, less this stack's.", "check_against_measurements": "This method missed its check: for six elements, differences between mean shifts were 0.32 V off, where 0.25 was allowed and predicting no change gives 0.44. That supports a large change's direction, and not its size. The other quantities are unchecked.", "limits": "There is no silicon channel, gate metal or fixed charge, and the layer was put at the interface by hand. The potentials have no explicit long-range electrostatics. PET-MAD's energies favour large dipoles more than r²SCAN's do, so it probably exaggerates differences between layers. The slab's free faces can set its gap. The melt's height is fixed by an assumed volume for each oxide, which the added thickness mostly repeats.", "note": "This is one small glass. Its step scatters from glass to glass by 0.6 to 1.2 V, depending on the layer, so only the mean of many is a prediction. A state's shares are as the DFT code divides it among the atoms, and another division would give other shares.", "zero_of_the_shifts": "The blank only adds HfO₂ to HfO₂, which should shift nothing, yet its vacuum step lies 0.26 ± 0.05 V from that of the stack with no layer, for an unknown cause. So the zero of these shifts is unsure by about that much, and those from the blank were mostly more negative than the measured ones.", "threshold_shift_of_all_cells_V": {"mean": -0.573, "standard_error": 0.06, "cells": 127, "mean_from_the_stack_with_no_layer": -0.309}, "r2SCAN": {"vacuum_step_hafnia_less_silica_eV": -1.555, "slab_gap_eV": 3.893, "highest_filled_state_shares": {"Si": 0.0, "O": 0.94, "Hf": 0.03, "La": 0.03}, "lowest_empty_state_shares": {"Si": 0.0, "O": 0.41, "Hf": 0.57, "La": 0.02}, "threshold_shift_V": -0.362, "largest_force_left_eV_per_angstrom": 0.164, "dopants": {"La": {"effective_coordination_number": 5.26, "oxygen_bond_angstrom": 2.406, "share_of_its_oxygens_on_Si": 0.24, "share_of_its_oxygens_on_Hf": 0.72}}, "Si_O_Si_bridges": 46, "oxygens_on_one_Si": 5, "O_O_bonds": 0}, "structure_from_the_learned_potentials": {"cell_angstrom": [10.5, 10.5, 29.0], "elements": "Si Si O O Si O Si O O O O O Si O O O Si O O O O Si O O Si O O O O O Si O O O O O O Si O O Si O O O Si O O O O O O Si O Si O O O Si O Si Si O Si Si Si Si Si O Si O Si O O O O Hf O Hf O O Hf O O Hf Hf Hf O Hf Hf O Hf O O O O O O O O Hf Hf O O O Hf Hf O Hf O O O O O Hf O O Hf Hf O O O Hf O O O O O Hf O O O Hf Hf O O O O Hf Hf Hf O O O O O La O O O La O La La O O O O O O La La O La La", "tags": "11101100101010010100111100111001100011101110011100100000011110100000011022212222111112112111122221212221221222112112221111211121112221221121212111111111111111111111", "positions_angstrom": [[9.748, 8.302, 11.097], [9.879, 4.384, 11.276], [9.577, 7.343, 9.825], [8.092, 8.083, 7.511], [0.198, 2.833, 8.848], [0.723, 8.194, 11.878], [3.524, 4.917, 7.536], [3.116, 3.634, 6.592], [0.926, 0.369, 12.006], [4.098, 6.416, 5.044], [4.105, 3.177, 11.155], [0.769, 2.7, 5.615], [1.74, 9.471, 11.706], [2.774, 8.664, 6.014], [2.64, 6.227, 7.177], [6.142, 1.55, 11.541], [5.498, 5.743, 5.676], [0.155, 4.145, 9.827], [1.29, 6.825, 5.088], [4.812, 10.078, 5.608], [5.511, 8.484, 12.373], [4.315, 4.665, 10.452], [0.01, 5.6, 12.179], [3.928, 0.516, 10.599], [6.309, 0.128, 5.802], [5.06, 5.32, 7.183], [4.872, 9.845, 14.573], [3.989, 7.388, 14.194], [3.41, 4.616, 9.101], [6.863, 2.955, 7.246], [2.055, 2.389, 6.571], [5.213, 2.05, 9.051], [2.189, 9.314, 10.153], [10.346, 6.828, 7.43], [1.585, 2.335, 8.129], [8.13, 5.674, 8.524], [7.682, 1.461, 9.441], [7.361, 0.705, 10.844], [6.956, 9.683, 10.572], [6.619, 6.899, 5.62], [10.11, 0.711, 11.1], [10.365, 1.613, 9.826], [6.8, 7.061, 10.424], [3.594, 10.123, 8.043], [2.75, 7.057, 5.783], [8.301, 4.858, 11.004], [5.896, 4.721, 9.976], [3.809, 5.741, 11.49], [6.418, 1.572, 5.043], [9.166, 7.465, 5.188], [8.629, 0.901, 11.858], [3.431, 10.082, 6.437], [10.021, 4.987, 5.678], [7.791, 7.989, 5.903], [2.642, 0.963, 6.073], [6.151, 4.342, 5.069], [6.517, 0.387, 7.387], [4.342, 8.801, 13.483], [4.724, 8.587, 9.845], [3.636, 9.758, 9.597], [4.811, 1.856, 10.611], [9.66, 3.036, 7.598], [7.276, 5.566, 9.953], [9.029, 7.041, 8.35], [10.364, 6.546, 5.818], [6.956, 3.012, 5.612], [6.589, 1.735, 8.273], [8.534, 3.008, 5.216], [9.867, 3.431, 6.024], [9.891, 3.066, 12.172], [5.999, 8.394, 10.834], [7.341, 9.453, 5.35], [5.944, 7.305, 23.951], [8.337, 9.054, 21.943], [3.137, 0.304, 23.898], [10.294, 8.149, 16.43], [5.615, 2.055, 22.14], [9.754, 0.301, 22.429], [5.944, 0.305, 23.951], [3.087, 9.056, 21.941], [2.817, 5.247, 19.834], [3.503, 1.921, 17.674], [9.807, 2.626, 15.482], [7.561, 1.652, 19.901], [0.454, 1.963, 19.717], [7.088, 9.054, 23.528], [1.993, 0.682, 19.83], [9.362, 1.012, 16.582], [4.502, 7.305, 22.424], [7.827, 5.031, 19.095], [1.685, 8.716, 20.083], [4.513, 7.064, 20.209], [4.543, 0.304, 20.361], [5.615, 5.554, 22.139], [3.086, 2.056, 21.942], [0.695, 0.301, 23.954], [3.086, 5.558, 21.942], [4.476, 4.055, 20.284], [8.385, 3.806, 23.903], [9.72, 5.617, 19.408], [1.84, 5.552, 23.529], [5.944, 3.806, 23.953], [0.365, 9.053, 22.141], [5.861, 6.163, 17.469], [7.089, 5.554, 23.529], [1.84, 2.052, 23.529], [3.113, 5.135, 17.922], [7.089, 2.054, 23.529], [0.694, 3.803, 23.957], [3.135, 3.804, 23.897], [2.561, 5.059, 15.145], [7.649, 0.783, 15.43], [8.336, 2.056, 21.945], [6.107, 5.979, 19.37], [1.784, 8.07, 16.716], [3.136, 7.305, 23.9], [9.752, 7.302, 22.429], [4.503, 3.806, 22.425], [0.359, 9.224, 18.743], [9.852, 3.669, 20.311], [1.983, 3.401, 19.681], [3.746, 2.076, 19.666], [0.364, 5.552, 22.142], [0.184, 10.099, 15.915], [6.701, 3.5, 15.763], [8.584, 9.57, 17.365], [0.364, 2.053, 22.144], [5.272, 9.154, 19.42], [9.293, 7.143, 17.948], [0.513, 1.659, 17.763], [0.696, 7.302, 23.954], [1.841, 9.051, 23.528], [9.752, 3.802, 22.43], [8.248, 1.91, 18.093], [8.385, 7.305, 23.904], [8.386, 0.303, 23.902], [5.394, 9.671, 17.532], [8.741, 8.933, 19.299], [4.504, 0.306, 22.426], [9.303, 6.644, 13.623], [5.614, 9.055, 22.138], [9.548, 0.514, 20.277], [8.336, 5.557, 21.944], [7.097, 10.275, 19.729], [8.696, 8.01, 12.272], [1.531, 3.722, 16.671], [10.37, 4.808, 17.711], [5.818, 2.244, 19.151], [9.608, 7.425, 20.406], [5.859, 1.842, 16.847], [9.761, 9.762, 10.423], [3.631, 6.754, 16.439], [2.257, 6.077, 13.124], [0.379, 7.027, 14.718], [3.224, 8.909, 18.918], [6.921, 7.795, 19.458], [8.445, 7.514, 15.317], [8.42, 5.007, 14.189], [1.487, 6.737, 19.856], [8.235, 2.719, 13.812], [2.182, 10.335, 17.294], [2.947, 9.244, 12.731], [6.826, 9.117, 15.745], [8.039, 5.159, 16.537]]}, "structure_after_r2SCAN": {"cell_angstrom": [10.5, 10.5, 29.0], "elements": "Si Si O O Si O Si O O O O O Si O O O Si O O O O Si O O Si O O O O O Si O O O O O O Si O O Si O O O Si O O O O O O Si O Si O O O Si O Si Si O Si Si Si Si Si O Si O Si O O O O Hf O Hf O O Hf O O Hf Hf Hf O Hf Hf O Hf O O O O O O O O Hf Hf O O O Hf Hf O Hf O O O O O Hf O O Hf Hf O O O Hf O O O O O Hf O O O Hf Hf O O O O Hf Hf Hf O O O O O La O O O La O La La O O O O O O La La O La La", "tags": "11101100101010010100111100111001100011101110011100100000011110100000011022212222111112112111122221212221221222112112221111211121112221221121212111111111111111111111", "positions_angstrom": [[9.669, 8.361, 11.127], [9.919, 4.15, 11.188], [9.526, 7.426, 9.819], [8.092, 8.083, 7.511], [0.186, 2.736, 8.808], [0.652, 8.18, 11.886], [3.524, 4.917, 7.536], [3.116, 3.634, 6.592], [0.93, 0.426, 12.028], [4.098, 6.416, 5.044], [4.098, 3.138, 11.139], [0.769, 2.7, 5.615], [1.631, 9.487, 11.676], [2.774, 8.664, 6.014], [2.64, 6.227, 7.177], [6.079, 1.431, 11.501], [5.498, 5.743, 5.676], [0.193, 4.054, 9.766], [1.29, 6.825, 5.088], [4.812, 10.078, 5.608], [5.484, 8.58, 12.388], [4.35, 4.626, 10.45], [0.09, 5.236, 12.179], [3.855, 0.482, 10.577], [6.309, 0.128, 5.802], [5.06, 5.32, 7.183], [4.712, 10.044, 14.512], [4.106, 7.486, 14.275], [3.438, 4.615, 9.101], [6.863, 2.955, 7.246], [2.055, 2.389, 6.571], [5.19, 2.012, 9.027], [2.108, 9.294, 10.132], [10.346, 6.828, 7.43], [1.585, 2.335, 8.129], [8.13, 5.674, 8.524], [7.662, 1.444, 9.45], [7.31, 0.597, 10.792], [6.915, 9.585, 10.466], [6.619, 6.899, 5.62], [10.071, 0.943, 11.198], [10.328, 1.466, 9.687], [6.731, 6.968, 10.489], [3.594, 10.123, 8.043], [2.75, 7.057, 5.783], [8.367, 4.768, 10.986], [5.944, 4.613, 9.986], [3.894, 5.73, 11.482], [6.418, 1.572, 5.043], [9.166, 7.465, 5.188], [8.49, 0.793, 11.88], [3.431, 10.082, 6.437], [10.021, 4.987, 5.678], [7.791, 7.989, 5.903], [2.642, 0.963, 6.073], [6.151, 4.342, 5.069], [6.517, 0.387, 7.387], [4.268, 8.895, 13.48], [4.635, 8.52, 9.872], [3.567, 9.712, 9.592], [4.764, 1.802, 10.577], [9.66, 3.036, 7.598], [7.29, 5.51, 9.958], [9.029, 7.041, 8.35], [10.364, 6.546, 5.818], [6.956, 3.012, 5.612], [6.589, 1.735, 8.273], [8.534, 3.008, 5.216], [9.867, 3.431, 6.024], [9.937, 2.654, 11.861], [5.935, 8.336, 10.834], [7.341, 9.453, 5.35], [5.892, 6.702, 23.607], [8.284, 8.451, 21.6], [3.085, -0.299, 23.554], [10.217, 7.704, 16.226], [5.563, 1.452, 21.796], [9.701, -0.302, 22.085], [5.892, -0.298, 23.607], [3.035, 8.452, 21.597], [2.741, 4.616, 19.485], [3.495, 1.306, 17.367], [9.764, 2.152, 15.142], [7.515, 1.025, 19.552], [0.419, 1.383, 19.345], [7.036, 8.451, 23.184], [1.918, 0.038, 19.451], [9.337, 0.541, 16.252], [4.45, 6.702, 22.08], [7.819, 4.442, 18.832], [1.593, 8.148, 19.703], [4.444, 6.482, 19.914], [4.486, -0.332, 20.01], [5.563, 4.951, 21.795], [3.034, 1.453, 21.598], [0.643, -0.302, 23.61], [3.034, 4.955, 21.598], [4.492, 3.52, 19.921], [8.333, 3.202, 23.559], [9.714, 5.049, 19.082], [1.788, 4.949, 23.185], [5.892, 3.203, 23.609], [0.313, 8.45, 21.797], [5.704, 5.389, 17.428], [7.037, 4.951, 23.185], [1.788, 1.449, 23.185], [2.869, 4.551, 17.561], [7.037, 1.45, 23.185], [0.642, 3.2, 23.613], [3.083, 3.201, 23.553], [2.565, 4.86, 14.814], [7.618, 0.369, 15.106], [8.284, 1.452, 21.601], [6.078, 5.254, 19.308], [1.726, 7.58, 16.35], [3.084, 6.702, 23.556], [9.7, 6.699, 22.085], [4.451, 3.202, 22.081], [0.283, 8.593, 18.32], [9.85, 3.1, 19.968], [1.985, 2.76, 19.454], [3.727, 1.452, 19.336], [0.312, 4.949, 21.798], [0.126, 9.611, 15.588], [6.556, 3.04, 15.477], [8.52, 9.066, 17.03], [0.312, 1.45, 21.8], [5.216, 8.459, 19.118], [9.128, 6.606, 17.67], [0.522, 1.189, 17.383], [0.644, 6.699, 23.61], [1.789, 8.448, 23.184], [9.7, 3.199, 22.086], [8.255, 1.363, 17.801], [8.333, 6.702, 23.56], [8.333, -0.3, 23.558], [5.356, 8.7, 17.174], [8.622, 8.309, 18.966], [4.452, -0.297, 22.082], [9.165, 6.269, 13.407], [5.562, 8.452, 21.794], [9.507, -0.089, 19.932], [8.284, 4.953, 21.6], [7.014, 9.659, 19.339], [8.638, 7.869, 12.262], [1.349, 3.354, 16.097], [10.266, 4.331, 17.325], [5.771, 1.623, 18.822], [9.606, 6.86, 20.076], [5.735, 1.315, 16.461], [9.743, 9.85, 10.578], [3.654, 6.354, 16.383], [2.249, 6.187, 13.042], [0.209, 6.63, 14.51], [3.152, 8.265, 18.56], [6.867, 7.133, 19.29], [8.264, 7.02, 15.105], [8.324, 4.606, 13.981], [1.442, 6.131, 19.52], [7.973, 2.388, 13.68], [2.163, 9.826, 16.903], [2.849, 9.158, 12.707], [6.77, 8.709, 15.332], [7.839, 4.799, 16.341]]}, "run_times": ["melt and quench of 2 cells with the learned potential PET-MAD, 64 runs (164 atoms): 2,375 to 5,383 s each on 4 vCPUs (AMD EPYC, Intel Xeon).", "r²SCAN relaxation, 128 runs (164 atoms): 133 to 978 s each on 16 vCPUs (AMD EPYC, Intel Xeon).", "HSE06 single point, 4 runs (164 atoms): 462 to 799 s each on 16 vCPUs (AMD EPYC, Intel Xeon)."]}